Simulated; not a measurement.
{"formula": "V6CrNi", "space_group": "Cmmm", "property": "Bader charges", "method": {"name": "r²SCAN, with Bader's analysis of the density", "program": "our DFT code", "known_error": "In our tests on over 100 crystals, our DFT code's and VASP's mean charges of an element differed by 0.01 e in the median, and by about 0.3 e at most, in perchlorates, where our DFT code's match a calculation with all the electrons."}, "notes": ["Sites are numbered by element in the order of the structure's list, and are given only where an element's atoms differ by 0.05 e or more.", "A Bader charge is not an oxidation state: in a salt it's usually smaller, and in an alloy it also counts how the atoms share the space.", "Our own script averages the atoms' charges, and gives any maximum of the density on a bond between two like atoms of a non-metal or metalloid to those atoms.", "Electrons between the atoms, as in an electride, count as an atom's unless the density has a maximum there.", "The remaining notes are on the crystal's structure and ground state.", "r²SCAN puts the magnetic metals Cr, Fe and Co too low in energy beside many of their compounds, so one that has been made can seem unstable, most of all where that element is among its competing phases."], "caution": "The crystal's structure or ground state is in some doubt; see the notes after the results.", "values": {"mean_charges_e": {"V": 0.31, "Cr": -0.55, "Ni": -1.3}, "charges_of_unlike_sites_e": {"V1": 0.39, "V2": 0.38, "V3": 0.16}, "mean_basin_volumes_Å3": {"V": 11.8, "Cr": 13.8, "Ni": 15.6}}, "structure": {"cell": {"a": 5.859, "b": 8.431, "c": 4.063}, "sites": [["V", "4e", 0.25, 0.25, 0], ["V", "4h", 0.2364, 0, 0.5], ["V", "4j", 0, 0.2529, 0.5], ["Cr", "2a", 0, 0, 0], ["Ni", "2b", 0.5, 0, 0]], "relaxed_in": "r²SCAN", "starting_structure": "a calculated one from the Alexandria database"}, "ground_state": {"method": "r²SCAN", "program": "our DFT code", "energy_above_hull_meV_per_atom": 49, "magnetic_order": "ferromagnetic", "kind_of_order_is_decided_in_this_method": false}, "notes_on_the_results": {"notes": ["The remaining notes are on the crystal's structure and ground state.", "The magnetic order is undecided, since the lowest states are too close to rank with confidence. DFT often gives a metal weak moments that the real one lacks, so this one's may not be real."]}, "run_times": {"this_property": ["Our DFT code, r²SCAN single point with Bader charges (8 atoms, 864 k-points, spin-polarised): 63 s on 16 vCPUs (AMD EPYC)."]}}